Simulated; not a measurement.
{"fragment": "cyclo[C(CH3)CH2CH2CHCH]", "formula": "C6H9", "face": "PtSi(011)", "about": "Part of a network of reactions for the thermal atomic layer deposition of PtSi on itself. The slab was cut from the crystal at rev-vdW-DF2's lattice (a = 5.657, b = 3.626, c = 5.967 Å), and is 8.2 Å thick, with its lowest 50% of atoms held and Si outermost. In rev-vdW-DF2 it had the lowest surface energy of 37 endings of 9 low-index faces that aren't polar, each in its smallest cell, at chemical potentials midway between those of the film's equilibria with its two neighbouring solids. In rev-vdW-DF2's tests of this slab with Cl, CO and an adatom, a finer k-mesh than the energies' moved an energy of adsorption by up to 0.02 eV (1.4%), and more held layers by 0.11 eV (9.7%), where the percentages are of those energies' mean size.", "method": "Plane-wave PAW DFT. rev-vdW-DF2 made the structures and vibrations, from starts that learned potentials proposed, and r²SCAN+rVV10, optB88-vdW and RPBE are single points on those structures. optB88-vdW is close kin to rev-vdW-DF2, so their agreement shows little, and RPBE has no dispersion, so it binds large fragments too weakly. A star marks what is adsorbed. Each fragment is alone in its cell on a clean face, where a film that grows is crowded and rough. Energies are electronic, with no zero-point energy unless they say so. The slab is Pt48Si48, with its lowest 48 atoms held, in a cell of 1.58 nm² by 25 Å, with a dipole correction. Its k-mesh is 2×2 shifted for structures and 2×2 shifted for energies, which are extrapolated from a Gaussian smearing of 0.2 eV. Each energy had a search for lower electronic states. rev-vdW-DF2's also tested for a magnet, and the other methods have spin only where it found one. Free molecules and solids were relaxed in rev-vdW-DF2 too, in cells and meshes of their own, and each method has one cutoff for them and the slab. Atoms count as bonded within 1.22 times the sum of their covalent radii plus 0.1 Å, and hollows of different stacking aren't told apart. Wavenumbers are with the slab held still, so by the reduced mass the stretch of a bond to one of its atoms is too low, by up to about half where that atom is much the lighter.", "search": "The learned potential PET-MAD relaxed 112 starts, which were made by docking it at random sites. It then tried 96 changes to the lowest. Another learned potential relaxed 144 more starts. DFT relaxed 5 of the proposed structures.", "known_errors": ["Against 9 binding energies of H, O and small molecules on Ru, Rh and Ir, derived from measurements, the mean absolute error was 0.33 eV (29% of the mean size) in rev-vdW-DF2, 0.49 (43%) in r²SCAN+rVV10, 0.33 (29%) in optB88-vdW and 0.29 (25%) in RPBE. In rev-vdW-DF2, all of them were too strong. RPBE's error is mostly that of NH₃ and two alkanes, which it binds too weakly or not at all. In rev-vdW-DF2, 7 differences between them of over 0.2 eV (0.61 on average) were 25% off, and 100% had the right sign. So rev-vdW-DF2 missed our pass mark (0.2 eV and 25%, with differences under 50% off and 85% right in sign). Trends between faces are barely tested. No measured case had a halogen, a precursor or a large ligand, or was on Mo or a compound.", "A random 75 early fragments were searched again, about three times as hard and from another seed. In rev-vdW-DF2 that found a state over 0.1 eV lower (3% of a mean formation energy) in 6 of them, by at most 0.8 eV. The larger ones among them had had about 50 to 65 starts on PET-MAD, where later ones have 112."], "first_starts_that_became_something_else_on_PET-MAD": {"cyclo[C(CH3)CCHCH2CH2]* + H*": 1}, "formation_energy_eV": {"reaction": "6 CH4(g) → cyclo[C(CH3)CH2CH2CHCH]* + 7.5 H2(g)", "rev-vdW-DF2": 4.0, "r²SCAN+rVV10": 4.41, "optB88-vdW": 4.05, "RPBE": 5.89, "range": "1.89 eV, 41% of their mean size (0.41 eV without RPBE)", "signs": "agree"}, "in_rev-vdW-DF2": {"bonded": "C to 1 Si (×2); C to 1 Pt", "bonds_to_the_slab_Å": {"C5–Si(s)": [1.92], "C6–Pt(s)": [2.29], "C8–Si(s)": [1.92]}, "own_bonds_Å": {"C1–C5": 1.52, "C5–C6": 1.55, "C6–C8": 1.53, "C8–C10": 1.54, "C5–C13": 1.55, "C10–C13": 1.54}, "bader_charge_e": -1.15, "bader_charges_e": {"C1": 0.03, "C5": -0.58, "C6": -0.13, "C8": -0.61, "C10": 0.04, "C13": 0.03}, "work_function_eV": {"clean": 5.07, "with_it": 4.59}, "d_band_centre_of_the_bonded_atoms_when_clean_eV": -3.52, "largest_move_of_a_slab_atom_Å": 0.09, "poses_and_their_eV_above_it_on_the_structures_mesh": [["C to 1 Si (×2); C to 1 Pt", 0.0], ["C to 1 Si (×2); C to 1 Pt", 0.06], ["C to 1 Si", 0.19], ["C to 1 Si (×2)", 0.21]], "structure_Å": "C1 0.00 0.00 2.64; H2 0.39 -1.01 2.86; H3 -0.14 0.53 3.60; H4 -0.99 -0.12 2.17; C5 0.96 0.78 1.75; C6 0.38 2.15 1.31; H7 -0.65 2.33 1.64; C8 1.42 3.22 1.66; H9 0.95 4.17 1.95; C10 2.30 2.60 2.76; H11 1.82 2.76 3.74; H12 3.31 3.04 2.80; C13 2.33 1.09 2.42; H14 2.48 0.46 3.31; H15 3.16 0.89 1.73; Si(s) 1.06 0.14 -0.05; Pt(s) 0.20 2.24 -0.96; Si(s) 2.22 3.47 -0.06"}, "run_times": ["a search for a fragment's poses with the learned potential PET-MAD (111 atoms): 1,244 s on 16 vCPUs (Intel Xeon).", "relaxations with a learned potential, and not DFT (111 atoms): 28 s on one shared H100.", "rev-vdW-DF2 relaxation of a slab, 6 runs (96 to 111 atoms): 43 to 766 s each on 16 vCPUs (AMD EPYC, Intel Xeon).", "rev-vdW-DF2 single point on a slab, with a search for lower electronic states, 3 runs (96 to 111 atoms): 25 to 926 s each on 16 vCPUs (AMD EPYC, Intel Xeon).", "r²SCAN+rVV10 single point on a slab, with a search for lower electronic states, 2 runs (96 to 111 atoms): 137 to 418 s each on 16 vCPUs (AMD EPYC, Intel Xeon).", "optB88-vdW single point on a slab, with a search for lower electronic states, 2 runs (96 to 111 atoms): 42 to 44 s each on 16 vCPUs (AMD EPYC).", "RPBE single point on a slab, with a search for lower electronic states, 2 runs (96 to 111 atoms): 25 to 32 s each on 16 vCPUs (AMD EPYC).", "rev-vdW-DF2 force constants of an adsorbate by finite differences in the DFT code, 3 runs (111 atoms): 595 to 872 s each on 16 vCPUs (AMD EPYC, Intel Xeon)."]}